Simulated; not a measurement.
{"formula": "CsTcF6", "space_group": "R-3m", "property": "electric field gradients and quadrupole couplings", "method": {"name": "r²SCAN", "program": "dft", "known_error": "In our tests on 74 crystals, none a known magnet or with a U, 83 quadrupole couplings lay typically 10% from the measured ones, but small ones can be far off, and in four salts with nearly degenerate d orbitals Fe's Mössbauer splittings were mostly 1.6 to 3 times too large."}, "notes": ["The gradients are for atoms at rest. Vzz is the tensor's principal value of largest size. A coupling is the size of eQVzz/h, for the isotope's tabulated quadrupole moment Q (Stone, IAEA, INDC(NDS)-0833, 2021).", "The remaining notes are on the crystal's structure and ground state.", "r²SCAN can choose the wrong magnetic order, or give one to a crystal that really has none."], "caution": "The crystal's structure or ground state is in some doubt; see the notes after the results.", "values": {"sites": {"Cs": {"Vzz_1e21_V_per_m2": 4.0, "asymmetry": 0.08, "Vzz_axis": "along c", "isotope": "133Cs", "quadrupole_coupling_size_MHz": 0.332, "highest_NQR_line_MHz": 0.071}, "Tc": {"Vzz_1e21_V_per_m2": 19.3, "asymmetry": 0.27, "isotope": "99Tc", "quadrupole_coupling_size_MHz": 60.3, "highest_NQR_line_MHz": 9.99}, "F": {"Vzz_1e21_V_per_m2": 9.81, "asymmetry": 0.6}}}, "structure": {"cell": {"a": 8.014, "c": 7.992}, "sites": [["Cs", "3a", 0, 0, 0], ["Tc", "3b", 0, 0, 0.5], ["F", "18h", 0.11, 0.89, 0.6366]], "relaxed_in": "r²SCAN", "starting_structure": "a guess, made by putting other elements into another crystal's structure, and relaxing or resizing it with learned potentials"}, "ground_state": {"method": "r²SCAN", "program": "dft", "energy_above_hull_meV_per_atom": 0, "magnetic_order": "ferromagnetic", "kind_of_order_is_decided_in_this_method": false}, "notes_on_the_results": {"notes": ["The gradients are those of the magnetic state, whose order, uneven filling of the orbitals or slight distortion can give a site a gradient or an asymmetry that the structure's symmetry forbids. Where it makes a site's atoms differ, the largest is given. Vzz runs from +9.38 to +9.81 at F. An NQR line leaves out the hyperfine field of that order, which would split it.", "The remaining notes are on the crystal's structure and ground state.", "The magnetic order is undecided, since the lowest states are too close to rank with confidence.", "A distortion to a lower symmetry shifts atoms by up to 0.03 Å, which is averaged out in the structure that is given.", "Without a U, the gap in r²SCAN of a compound with moments on an open d shell can be several times too narrow."]}, "run_times": {"this_property": ["r²SCAN single point with electric field gradients (8 atoms, 288 k-points, spin-polarised): 32 s on 16 vCPUs (Intel Xeon)."]}}